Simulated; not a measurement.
{"material": "amorphous SiO₂/largely crystalline HfO₂ with an oxide layer of 75% Al and 25% Ag", "family": "dipole layers between amorphous silica and largely crystalline hafnia", "design": {"dopant": "Al", "codopant": "Ag", "share": 25}, "added_cations_1e14_per_cm2": {"Ag": 1.81, "Al": 5.44}, "method": "Learned potentials made this structure. NEP89 quenched the two films, and PET-MAD relaxed them, and then, with every mass set to 25 u, melted the middle of the stack at 5000 K, held it at 3200 K for 4.5 ps, cooled it to 1400 K in 9 ps and then to 100 K, and relaxed it. r²SCAN at 500 eV (PAW, Γ point, dipole correction) then relaxed it for up to 12 steps, towards 0.12 eV/Å. Atoms tagged 0 stayed where the potentials put them, and those tagged 2 moved as one body. The undoped stacks' and crystalline oxides' values were calculated beforehand in the DFT code, with the same PAW files. A threshold shift is the vacuum step of a blank, which is the same stack with a layer of HfO₂, less this stack's.", "check_against_measurements": "This method missed its check: for six elements, differences between mean shifts were 0.32 V off, where 0.25 was allowed and predicting no change gives 0.44. That supports a large change's direction, and not its size. The other quantities are unchecked. No measured shift was compared for Ag. Measured with Al alone, in other stacks: +40 mV for each 10¹⁴/cm² (Suarez-Segovia et al., IEEE Electron Device Letters), and +0.12 V for 0.56 nm of its oxide (Zheng et al., IEEE Transactions on Electron Devices, 2022).", "limits": "There is no silicon channel, gate metal or fixed charge, and the layer was put at the interface by hand. The potentials have no explicit long-range electrostatics. PET-MAD's energies favour large dipoles more than r²SCAN's do, so it probably exaggerates differences between layers. The slab's free faces can set its gap. The melt's height is fixed by an assumed volume for each oxide, which the added thickness mostly repeats.", "note": "This is one small glass. Its step scatters from glass to glass by 0.6 to 1.2 V, depending on the layer, so only the mean of many is a prediction. A state's shares are as the DFT code divides it among the atoms, and another division would give other shares.", "zero_of_the_shifts": "The blank only adds HfO₂ to HfO₂, which should shift nothing, yet its vacuum step lies 0.26 ± 0.05 V from that of the stack with no layer, for an unknown cause. So the zero of these shifts is unsure by about that much, and those from the blank were mostly more negative than the measured ones.", "threshold_shift_of_all_cells_V": {"mean": -0.353, "standard_error": 0.078, "cells": 125, "mean_from_the_stack_with_no_layer": -0.095}, "r2SCAN": {"vacuum_step_hafnia_less_silica_eV": -2.415, "slab_gap_eV": 2.136, "highest_filled_state_shares": {"O": 0.77, "Si": 0.03, "Hf": 0.0, "Ag": 0.2, "Al": 0.0}, "lowest_empty_state_shares": {"O": 0.45, "Si": 0.0, "Hf": 0.55, "Ag": 0.0, "Al": 0.0}, "threshold_shift_V": 0.896, "largest_force_left_eV_per_angstrom": 0.321, "dopants": {"Ag": {"effective_coordination_number": 3.19, "oxygen_bond_angstrom": 2.379, "share_of_its_oxygens_on_Si": 0.86, "share_of_its_oxygens_on_Hf": 0.14}, "Al": {"effective_coordination_number": 4.09, "oxygen_bond_angstrom": 1.777, "share_of_its_oxygens_on_Si": 0.32, "share_of_its_oxygens_on_Hf": 0.77}}, "Si_O_Si_bridges": 43, "oxygens_on_one_Si": 10, "O_O_bonds": 0}, "structure_from_the_learned_potentials": {"cell_angstrom": [10.5, 10.5, 28.0], "elements": "O Si O Si O O O Si O O Si Si O O Si Si O Si O Si O O O O O O Si O O Si Si O Si O O O O O O O O O Si O Si Si Si Si O O O O O O O O Si Si O O O O Si Si O O Si O O O O Si O O Hf O Hf O O O O O O O Hf Hf O Hf O O O O O O O O O O O Hf O Hf O O O Hf Hf O Hf O Hf O O O O Hf O O O O O Hf Hf Hf O Hf O Hf O O O O O Hf Hf O Hf Hf Hf O Hf O Hf O O Ag Al O Al O O O O Al O O O Al O Ag Al Al", "tags": "100110101110011100010110001110011100100000011001011110001000101100111110121121111111111222122111222222212111222122212121222111112221211222211122111111111111111111", "positions_angstrom": [[4.168, 2.898, 11.488], [8.084, 5.656, 6.431], [2.458, 1.23, 7.628], [0.918, 3.876, 13.818], [4.242, 6.277, 9.754], [4.621, 7.228, 5.336], [2.251, 3.1, 9.765], [8.967, 0.831, 7.016], [4.179, 7.547, 12.018], [8.924, 9.734, 12.462], [2.708, 3.579, 11.271], [7.81, 8.662, 6.633], [7.625, 8.585, 8.266], [8.228, 6.742, 10.218], [3.309, 6.621, 11.066], [7.913, 8.277, 9.81], [8.011, 5.58, 8.06], [2.859, 3.557, 5.598], [8.404, 7.239, 6.104], [0.028, 10.013, 12.386], [5.014, 1.647, 7.074], [0.506, 0.051, 10.901], [0.398, 5.391, 13.86], [6.356, 9.006, 6.001], [0.539, 3.223, 7.796], [4.599, 8.04, 7.8], [5.696, 2.582, 11.047], [9.184, 4.353, 10.087], [8.082, 1.275, 14.038], [5.016, 5.669, 5.75], [3.93, 6.607, 8.226], [9.252, 9.081, 10.055], [1.253, 7.394, 9.053], [2.93, 5.142, 11.597], [9.648, 1.973, 6.067], [4.716, 5.544, 7.328], [8.971, 2.468, 11.883], [10.43, 6.488, 8.784], [6.643, 5.344, 5.666], [5.637, 10.237, 8.59], [2.336, 6.854, 7.984], [2.965, 3.714, 7.21], [6.07, 1.26, 8.221], [8.475, 4.973, 12.579], [7.779, 8.645, 12.615], [10.417, 3.417, 6.277], [4.815, 8.59, 6.27], [9.406, 1.881, 13.345], [9.85, 0.458, 8.31], [6.362, 3.21, 14.147], [1.846, 0.472, 18.871], [1.612, 3.26, 12.464], [1.888, 7.239, 10.538], [3.967, 4.629, 5.004], [7.546, 1.38, 7.574], [0.984, 8.976, 8.875], [6.551, 1.686, 13.698], [3.644, 0.997, 6.485], [3.87, 9.921, 6.055], [9.304, 4.615, 6.046], [6.722, 3.846, 11.217], [1.226, 3.705, 5.295], [9.058, 5.741, 9.265], [8.361, 3.911, 11.427], [8.76, 9.914, 6.228], [3.258, 1.998, 5.239], [10.415, 10.001, 9.479], [7.009, 8.594, 11.157], [5.87, 2.241, 9.503], [0.762, 8.791, 13.105], [0.134, 0.84, 13.312], [2.073, 2.758, 8.162], [3.349, 9.802, 13.727], [3.193, 9.474, 21.175], [10.003, 4.644, 18.816], [6.412, 7.101, 17.21], [1.441, 8.36, 21.46], [1.828, 8.19, 19.337], [8.092, 8.381, 19.299], [3.8, 6.145, 17.94], [10.284, 9.471, 18.284], [8.857, 8.001, 16.2], [1.407, 4.394, 19.511], [10.15, 4.111, 17.011], [3.456, 1.628, 18.646], [6.621, 4.294, 15.801], [5.318, 0.663, 18.502], [10.192, 0.447, 22.563], [8.44, 4.545, 22.989], [4.939, 4.544, 22.996], [4.866, 8.31, 15.405], [8.443, 1.739, 22.938], [1.443, 9.799, 22.987], [6.533, 4.449, 17.98], [8.487, 5.979, 18.831], [0.525, 6.386, 18.103], [10.191, 9.475, 21.174], [8.44, 9.797, 22.989], [4.941, 6.987, 22.939], [3.193, 5.694, 22.565], [10.188, 1.697, 20.978], [3.193, 0.444, 22.566], [1.438, 6.989, 22.932], [8.646, 3.064, 19.342], [1.437, 1.74, 22.936], [9.889, 0.836, 18.892], [9.467, 7.656, 17.969], [4.035, 1.487, 16.566], [6.691, 0.445, 22.565], [3.194, 4.225, 21.174], [8.44, 3.109, 21.463], [5.251, 8.152, 19.368], [6.687, 4.226, 21.176], [3.193, 1.698, 20.983], [4.942, 9.796, 22.992], [4.222, 6.454, 15.963], [6.686, 6.948, 20.983], [10.366, 1.511, 17.194], [6.689, 9.476, 21.173], [1.906, 9.105, 16.442], [10.191, 6.947, 20.979], [8.44, 8.36, 21.463], [6.69, 5.694, 22.567], [2.111, 8.584, 14.556], [5.871, 6.031, 14.81], [6.54, 9.497, 18.6], [8.195, 5.493, 15.378], [2.302, 6.21, 19.131], [1.444, 4.547, 22.989], [3.192, 6.948, 20.982], [4.945, 1.738, 22.941], [7.931, 0.601, 18.833], [8.442, 6.986, 22.933], [7.077, 7.672, 15.362], [6.484, 6.25, 18.924], [10.192, 4.223, 21.174], [4.941, 8.358, 21.464], [1.443, 3.109, 21.462], [10.192, 5.695, 22.562], [10.038, 3.069, 14.245], [6.729, 2.447, 18.726], [4.838, 2.995, 19.38], [4.94, 3.108, 21.466], [6.69, 1.7, 20.981], [6.58, 9.758, 16.644], [5.888, 5.943, 12.385], [4.969, 9.538, 14.141], [1.833, 3.303, 15.117], [0.737, 2.872, 16.592], [2.655, 6.716, 14.898], [6.591, 9.004, 13.666], [4.48, 4.329, 15.933], [5.585, 0.7, 14.592], [5.7, 0.808, 16.418], [6.695, 2.258, 16.722], [6.172, 1.44, 12.13], [2.31, 2.923, 17.522], [9.163, 5.781, 13.919], [8.36, 7.386, 13.502], [4.744, 9.224, 10.274], [3.354, 3.047, 16.074], [1.563, 9.409, 18.096]]}, "structure_after_r2SCAN": {"cell_angstrom": [10.5, 10.5, 28.0], "elements": "O Si O Si O O O Si O O Si Si O O Si Si O Si O Si O O O O O O Si O O Si Si O Si O O O O O O O O O Si O Si Si Si Si O O O O O O O O Si Si O O O O Si Si O O Si O O O O Si O O Hf O Hf O O O O O O O Hf Hf O Hf O O O O O O O O O O O Hf O Hf O O O Hf Hf O Hf O Hf O O O O Hf O O O O O Hf Hf Hf O Hf O Hf O O O O O Hf Hf O Hf Hf Hf O Hf O Hf O O Ag Al O Al O O O O Al O O O Al O Ag Al Al", "tags": "100110101110011100010110001110011100100000011001011110001000101100111110121121111111111222122111222222212111222122212121222111112221211222211122111111111111111111", "positions_angstrom": [[4.198, 2.958, 11.454], [8.084, 5.656, 6.431], [2.458, 1.23, 7.628], [0.992, 4.258, 13.629], [4.225, 6.263, 9.751], [4.621, 7.228, 5.336], [2.277, 3.156, 9.747], [8.967, 0.831, 7.016], [4.163, 7.662, 11.955], [8.809, 10.243, 12.34], [2.742, 3.647, 11.239], [7.81, 8.662, 6.633], [7.625, 8.585, 8.266], [8.178, 6.851, 10.177], [3.314, 6.663, 11.054], [7.919, 8.387, 9.813], [8.011, 5.58, 8.06], [2.859, 3.557, 5.598], [8.404, 7.239, 6.104], [-0.068, 10.379, 12.331], [5.014, 1.647, 7.074], [0.493, 0.26, 10.836], [0.277, 5.662, 13.41], [6.356, 9.006, 6.001], [0.539, 3.223, 7.796], [4.599, 8.04, 7.8], [5.743, 2.732, 11.009], [9.202, 4.527, 10.191], [8.104, 1.746, 14.249], [5.016, 5.669, 5.75], [3.93, 6.607, 8.226], [9.292, 9.129, 10.107], [1.251, 7.393, 9.049], [2.987, 5.196, 11.653], [9.648, 1.973, 6.067], [4.716, 5.544, 7.328], [9.001, 3.019, 12.215], [10.43, 6.488, 8.784], [6.643, 5.344, 5.666], [5.637, 10.237, 8.59], [2.336, 6.854, 7.984], [2.965, 3.714, 7.21], [6.07, 1.26, 8.221], [8.177, 5.519, 12.476], [7.711, 9.106, 12.556], [10.417, 3.417, 6.277], [4.815, 8.59, 6.27], [9.466, 2.272, 13.568], [9.85, 0.458, 8.31], [6.402, 3.757, 14.055], [1.999, 1.309, 18.787], [1.581, 3.373, 12.385], [1.871, 7.229, 10.538], [3.967, 4.629, 5.004], [7.546, 1.38, 7.574], [0.984, 8.976, 8.875], [6.616, 2.208, 13.724], [3.644, 0.997, 6.485], [3.87, 9.921, 6.055], [9.304, 4.615, 6.046], [6.711, 4.034, 11.098], [1.226, 3.705, 5.295], [9.03, 5.832, 9.264], [8.27, 4.276, 11.494], [8.76, 9.914, 6.228], [3.258, 1.998, 5.239], [10.446, 10.039, 9.476], [7.0, 8.809, 11.116], [5.902, 2.242, 9.51], [0.634, 9.154, 13.082], [0.098, 1.163, 13.315], [2.073, 2.758, 8.162], [3.374, 10.244, 13.534], [3.345, 10.397, 21.107], [10.201, 5.451, 18.695], [6.859, 8.262, 17.446], [1.593, 9.283, 21.393], [1.988, 9.074, 19.263], [8.344, 9.322, 19.32], [3.971, 7.001, 17.889], [10.423, 10.3, 18.162], [9.081, 8.647, 16.068], [1.592, 5.236, 19.432], [10.414, 5.006, 16.898], [3.563, 2.51, 18.527], [6.751, 4.934, 15.689], [5.439, 1.453, 18.368], [10.344, 1.37, 22.496], [8.592, 5.468, 22.922], [5.091, 5.467, 22.929], [4.926, 9.095, 15.517], [8.595, 2.662, 22.871], [1.596, 10.722, 22.92], [6.676, 5.324, 17.869], [8.67, 6.804, 18.85], [0.67, 7.259, 18.097], [10.343, 10.398, 21.106], [8.592, 10.72, 22.922], [5.093, 7.91, 22.872], [3.345, 6.617, 22.498], [10.34, 2.62, 20.911], [3.345, 1.367, 22.498], [1.59, 7.912, 22.865], [8.765, 3.962, 19.275], [1.589, 2.663, 22.868], [10.021, 1.63, 18.868], [9.578, 8.477, 17.916], [4.146, 2.329, 16.488], [6.844, 1.368, 22.498], [3.346, 5.148, 21.107], [8.592, 4.032, 21.396], [5.352, 9.058, 19.35], [6.839, 5.149, 21.108], [3.345, 2.621, 20.916], [5.094, 10.718, 22.925], [4.293, 7.181, 15.899], [6.838, 7.871, 20.916], [10.436, 2.39, 17.213], [6.841, 10.399, 21.106], [1.983, 9.896, 16.332], [10.343, 7.87, 20.912], [8.592, 9.283, 21.396], [6.842, 6.617, 22.5], [2.056, 9.216, 14.481], [6.206, 6.922, 15.186], [6.71, 10.268, 18.538], [8.458, 5.624, 15.199], [2.462, 7.098, 19.086], [1.596, 5.47, 22.922], [3.345, 7.871, 20.914], [5.097, 2.661, 22.874], [8.054, 1.454, 18.796], [8.595, 7.909, 22.866], [7.182, 8.696, 15.454], [6.686, 7.05, 18.908], [10.344, 5.146, 21.106], [5.093, 9.281, 21.397], [1.595, 4.032, 21.394], [10.344, 6.618, 22.495], [10.33, 3.34, 14.482], [6.879, 3.268, 18.665], [4.992, 3.841, 19.298], [5.092, 4.03, 21.398], [6.842, 2.623, 20.914], [6.809, 10.596, 16.545], [6.014, 6.441, 12.312], [4.951, 10.201, 14.14], [2.015, 4.103, 14.921], [0.76, 3.639, 16.34], [2.69, 7.407, 14.858], [6.543, 9.622, 13.576], [4.563, 5.121, 15.757], [5.556, 1.326, 14.618], [5.774, 1.574, 16.425], [6.81, 3.016, 16.681], [6.324, 1.749, 12.189], [2.373, 3.715, 17.359], [9.116, 6.263, 13.728], [8.328, 7.93, 13.524], [4.651, 9.298, 10.248], [3.438, 3.847, 15.935], [1.699, 10.259, 17.989]]}, "run_times": ["melt and quench of 2 cells with the learned potential PET-MAD, 64 runs (162 atoms): 2,179 to 6,500 s each on 4 vCPUs (AMD EPYC, Intel Xeon).", "r²SCAN relaxation, 127 runs (162 atoms): 92 to 948 s each on 16 vCPUs (AMD EPYC, Intel Xeon).", "HSE06 single point, 4 runs (162 atoms): 328 to 1,134 s each on 16 vCPUs (AMD EPYC, Intel Xeon)."]}